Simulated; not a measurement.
{"formula": "AlSeCl", "space_group": "C2/m", "property": "orbital make-up of the electronic states", "method": {"name": "r²SCAN+rVV10, with Löwdin's projections of the states", "program": "our DFT code", "known_error": "In our tests on 61 crystals, our DFT code and VASP agreed within 0.05 eV on a centre and 1 point on a share nine times in ten, but another choice of orbitals often changes a share by 10 to 60% of itself, and typically moves a centre by 0.1 eV, or by 0.3 for an early metal's d and 0.7 for a metal's p."}, "notes": ["Our DFT code projects the states on free atoms' orbitals, made orthogonal by Löwdin's method, and our own script averages over energy, so counts and shares are approximate.", "A shell's centre is the mean energy of the middle 80% of its filled states, over all its element's atoms, and its marks are the means around their 10% and 90% points. Its count includes its share of the bonds, so a formally empty shell has one too.", "Energies are from the valence-band top, and states are counted down to −17 eV. A shell may have gaps between its marks, so its centre is a mean and needn't be a level. Weight in a distant band can pull a mark far out, and the centre too.", "The shares of the highest filled and the lowest empty state are means over any states that are degenerate with them. Those within 0.3 eV can differ, since a flatter band nearby can outweigh that state.", "These states are calculated without spin–orbit coupling, which would split Se 4p.", "The remaining notes are on the crystal's structure and ground state.", "The gap in r²SCAN+rVV10 is typically 20 to 30% too narrow, by our tests."], "caution": "Some of these results are doubtful; see the notes after them.", "values": {"filled_shells": {"Al 3p": {"electrons_per_atom": 1.6, "centre_eV": null, "lower_mark_eV": null, "upper_mark_eV": -1.4}, "Se 4p": {"electrons_per_atom": 4.5, "centre_eV": -1.85, "lower_mark_eV": -4.5, "upper_mark_eV": -0.5}, "Cl 3p": {"electrons_per_atom": 5.5, "centre_eV": -2.18, "lower_mark_eV": -4.2, "upper_mark_eV": -1.0}}, "shares_within_0.3_eV_of_the_valence_band_top_percent": {"Se 4p": 88, "Cl 3p": 7, "Al 3p": 1, "the rest": 3}, "shares_within_0.3_eV_of_the_conduction_band_bottom_percent": {"Al 3p": 36, "Se 4p": 6, "Cl 3p": 1, "the rest": 56}, "shares_of_the_highest_filled_state_percent": {"Se 4p": 88, "Cl 3p": 9, "Al 3p": 1, "the rest": 3}, "shares_of_the_lowest_empty_state_percent": {"Al 3p": 38, "Se 4p": 6, "Cl 3p": 1, "the rest": 55}}, "structure": {"cell": {"a": 14.08, "b": 3.783, "c": 6.609, "beta": 117.6}, "sites": [["Al", "4i", 0.1755, 0, 0.0526], ["Se", "4i", 0.3707, 0, 0.2044], ["Cl", "4i", 0.119, 0, 0.2963]], "relaxed_in": "r²SCAN+rVV10", "starting_structure": "a calculated one from the Open Quantum Materials Database"}, "ground_state": {"method": "r²SCAN+rVV10", "program": "our DFT code", "energy_above_hull_meV_per_atom": 7, "magnetic_order": "none"}, "notes_on_the_results": {"notes": ["Part of Al 3p lies far down, among the s bands, which pull its lower mark down to −13.9 eV, and can pull its centre too, which comes out at −5.86 eV, so neither is given as a value.", "The rest of the states lies in shells that aren't named, such as most elements' outer s, or in no orbital, as between the atoms. At the conduction-band bottom it is so large that the named shells are a poor description."]}, "run_times": {"this_property": ["Our DFT code, r²SCAN+rVV10 single point with density of states (6 atoms, 245 k-points, 2,250-point k-mesh for the density of states): 14 s on 16 vCPUs (AMD EPYC)."]}}